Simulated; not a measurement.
{"formula": "VNi15Ge4", "space_group": "P4/mmm", "property": "plasma frequency and Fermi velocity", "method": {"name": "r²SCAN", "program": "The DFT code and BoltzTraP2 26.3.1", "known_error": "In our tests on 28 metals, its plasma frequencies missed the measured ones by 13% in the median and were mostly too high, most of all in the magnets Fe and FeSn, at 1.7 and 2.6 times the measured."}, "notes": ["BoltzTraP2 interpolated the bands from 630 irreducible k-points. The sums over the Fermi surface are at 300 K, without spin–orbit coupling. The plasma frequency is Drude's, unscreened. All electrons are taken to have one mean free path λ, which isn't calculated. Correlations that make electrons heavier are left out."], "structure": {"cell": {"a": 3.531, "c": 17.631}, "sites": [["V", "1a", 0, 0, 0], ["Ni", "1c", 0.5, 0.5, 0], ["Ni", "2e", 0, 0.5, 0.5], ["Ni", "2h", 0.5, 0.5, 0.1983], ["Ni", "2h", 0.5, 0.5, 0.3993], ["Ni", "4i", 0, 0.5, 0.0972], ["Ni", "4i", 0, 0.5, 0.2991], ["Ge", "2g", 0, 0, 0.2011], ["Ge", "2g", 0, 0, 0.4004]], "relaxed_in": "r²SCAN", "starting_structure": "a calculated one from the Alexandria database"}, "values": {"plasma_frequency_eV": 1.83, "rms_fermi_velocity_1e5_m_per_s": 2.54, "resistivity_times_mean_free_path_1e-16_ohm_m2": 39.6, "lowest_plasma_frequency_eV": 1.34, "highest_plasma_frequency_eV": 2.02, "resistivity_times_mean_free_path_along_best_axis_1e-16_ohm_m2": 31.4, "resistivity_times_mean_free_path_along_worst_axis_1e-16_ohm_m2": 83.1}, "ground_state": {"method": "r²SCAN", "program": "dft", "energy_above_hull_meV_per_atom": 0, "magnetic_order": "none"}, "notes_on_the_results": {"notes": ["The plasma frequency is 2.02 eV in the ab plane and 1.34 along c, with a root mean square of 1.83. On their own k-mesh, these sums have 0.22 states per eV and atom at the Fermi level.", "The resistivity times λ is 31.4 × 10⁻¹⁶ Ω m² in the ab plane and 83.1 along c, with a harmonic mean of 39.6."]}, "run_times": {"this_property": ["r²SCAN single point with band energies, 8 runs (20 atoms, 256 k-points): from 11 s (bands at 56 k-points) to 57 s (bands at 320 k-points) on 16 vCPUs, summing to 4.5 min.", "BoltzTraP2, band interpolation and Boltzmann transport, 4 runs (20 atoms): from 4 s (14 bands, 56 irreducible k-points) to 7 s (15 bands, 630 irreducible k-points) on 4 vCPUs (Intel Xeon), summing to 19 s.", "Together these used 74 vCPU-minutes."]}}